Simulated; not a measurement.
{"formula": "RuTe2", "space_group": "Pnnm", "property": "point defect", "of": {"defect": "O on Te's site"}, "method": {"name": "HSE06 supercell at one k-point, with the atoms held where r²SCAN left them after a search in PBEsol, and corrected for its size", "program": "VASP 6.6.1, with our DFT code for the band gap and the permittivities, and pydefect 0.10.1 for the correction", "known_error": "This sort of defect wasn't checked systematically, but donors' levels deeper than 0.1 eV were 0.3 eV from measured ones on average, and anion vacancies' 0.5 eV."}, "notes": ["Charges from +2 to −4 were calculated, in a supercell of 48 atoms whose images lie 10.7 Å apart. There, at one mean-value k-point, away from Γ, VASP relaxed 26 defect structures with PBEsol, and then, with r²SCAN, the best at each charge that the defect held. A relaxation stops, often at its first step in the second functional, once it is predicted to gain under 4 meV more in the first or 8 meV in the second, and that gain is counted. One that runs out of steps may have up to 50 meV left. The size correction (after Kumagai and Oba) uses a static permittivity of 19 to 28 by axis.", "An electron that might trap itself beside it wasn't sought. Only the nearest neighbours are listed, so longer bonds may be left out."], "caution": "Some of these results are doubtful; see the notes after them.", "values": {"host_band_gap_eV": 1.08}, "structure": {"cell": {"a": 5.334, "b": 6.441, "c": 4.039}, "sites": [["Ru", "2a", 0, 0, 0], ["Te", "4g", 0.2196, 0.3671, 0]], "relaxed_in": "r²SCAN", "starting_structure": "a measured one from the Crystallography Open Database"}, "ground_state": {"method": "r²SCAN", "program": "our DFT code", "energy_above_hull_meV_per_atom": 0, "magnetic_order": "none"}, "notes_on_the_results": {"notes": ["VASP then ran HSE06 on five of the defect's structures and on the perfect cell, with the atoms held. Those are the states that were stable in r²SCAN or might become so, and the hybrid hasn't tested any other charge. The valence-band top is the perfect cell's highest level, moved by r²SCAN's step from its k-point to the true top, and the gap of 1.1 eV is HSE06's by our DFT code. These values leave out spin–orbit coupling, which narrows the ground state's gap by 0.06 eV.", "A carrier is widely spread in the hybrid. In so small a cell its exchange with itself and the size correction then make its level too deep, so that isn't settled.", "As the Fermi level rises through the gap, the defect's charge seems to go from 0 to −3. (0/−3) isn't settled, and came out 1.05 eV above the valence-band top and 0.03 eV below the conduction-band bottom. It takes more than one electron at once (negative U), and there the charge −1 lies 0.13 eV higher and −2 lies 0.10 eV higher. No positive state was found to be stable in the gap.", "Counting from the valence-band top, the study from r²SCAN's energies, in the same gap, has (0/−2) at 0.97 eV.", "At a charge of 0, it has 1 Te at 2.02 Å and 1 Ru at 2.34 Å, where Te had 3 Ru at 2.65 Å and 1 Te at 2.90 Å (of which 2 Ru are now 3.15 Å away), and lies 0.7 Å off the site. At a charge of −3, with one unpaired electron and 54% of the atoms' spin on one O, it has 2 Ru at 2.13 Å and 1 Te at 3.08 Å, where Te had 3 Ru at 2.65 Å and 1 Te at 2.90 Å (of which 1 Ru is now 3.45 Å away), and lies 0.7 Å off the site.", "At a charge of −3 a carrier has a wide orbital, which in so small a cell gains up to 0.12 eV too much by exchange with itself, so it may be bound that much less.", "That near the conduction-band bottom, and at so high a charge, (0/−3) may not lie in the gap at all, given the error of the correction for the cell's size.", "The remaining notes are on the crystal's structure and ground state.", "Without spin–orbit coupling, a narrow gap in r²SCAN of a compound of Sb, Te, Hg or Tl can be too wide as well as too narrow."]}, "run_times": {"this_property": ["Our DFT code, r²SCAN single point (6 atoms, 72 k-points): 5 s on 4 vCPUs (Intel Xeon 6975P-C).", "Our DFT code, HSE06 single point with band energies (6 atoms, 128 k-points, bands at 5 k-points): 91 s on 16 vCPUs (AMD EPYC).", "Our DFT code, r²SCAN single point with band energies (6 atoms, 180 k-points, bands at 4 k-points): 10 s on 4 vCPUs (Intel Xeon Platinum 8488C).", "Our DFT code, r²SCAN DFPT Γ-point phonons, permittivity and Born charges with their ground state (6 atoms, 160 k-points, further k-points of its own for the field's response): 82 s on 4 vCPUs (AMD EPYC 9R45).", "pydefect, finite-size charge corrections, 33 runs: 2 to 3 s each on 4 vCPUs (AMD EPYC), summing to 96 s.", "Its runs, timed or not, include those on the perfect crystal, and the semilocal search for the defect's structures."]}}